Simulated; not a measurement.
{"title": "On α-AlF₃(01-12) with one added AlF₃ unit, SiBr₄ hands one Br to one Al atom, and leaves with one of the surface's halogen atoms", "sort": "barrier of a ligand exchange", "process": "A model of a step in thermal atomic layer etching. Materials and reagents are varied systematically, so this pair needn't be a known or workable etch.", "equation": "F* + SiBr₄ → Br* + SiFBr₃", "notation": "A star marks what is bound to the surface. Each gas is the one written molecule, though some would condense or form dimers, as those of Al and Ga do strongly.", "surface": "α-AlF₃(01-12) with one added AlF₃ unit. The reacting atom is the added Al. It starts with 5 F as neighbours, of which 1 F is terminal. Only paths that hand the ligand to that atom were searched.", "series": [{"series": "On fluorides and fluorinated surfaces, SiBr₄ hands one Br to a metal atom, and leaves with one of the surface's halogen atoms", "what_changes": "the surface", "here": "α-AlF₃(01-12) with one added AlF₃ unit"}, {"series": "On surfaces of AlF₃, SiBr₄ hands one Br to a metal atom, and leaves with one of the surface's halogen atoms", "what_changes": "the face or the site", "here": "α-AlF₃(01-12) with one added AlF₃ unit"}, {"series": "On α-AlF₃(01-12) with one added AlF₃ unit, a reagent hands one Br to one Al atom, and leaves with one of the surface's halogen atoms", "what_changes": "the reagent", "here": "SiBr₄"}, {"series": "On α-AlF₃(01-12) with one added AlF₃ unit, SiL₄ hands one L to one Al atom, and leaves with one of the surface's halogen atoms", "what_changes": "the ligand L", "here": "Br"}], "method": {"slab": "The slab was cut from the crystal, at r²SCAN+rVV10's lattice, as a stoichiometric and nonpolar one whose ending the learned potential PET-MAD chose. Both its sides were relaxed in r²SCAN+rVV10 before its lowest atoms were held. One formula unit was then put on top, in the lowest place that the potential found, as a model of a rough surface. For this record DFT relaxed all but the 56 held atoms of the slab's 196 (Al₄₉F₁₄₇), in a periodic cell of 13.87 by 13.87 Å at 88° (1.92 nm²) that is 30 Å high.", "dft": "Plane-wave PAW DFT, with a cutoff of 570 eV (around which the plane waves fade out), the Γ point alone, Gaussian smearing of 0.02 eV and a dipole correction. Each gas is one molecule in a box, at the same cutoff. Structures were converged on r²SCAN+rVV10's own forces, to 0.03 eV/Å unless a doubt says otherwise, by our optimiser, in which a learned potential only chooses the next point. Each energy is then a single point with a search for lower electronic states, magnetic ones included. The values in HSE06-D3(BJ), rev-vdW-DF2, RPBE and ωB97M-V are such single points on r²SCAN+rVV10's structures, and not those methods' own minima or saddles. RPBE has no dispersion term, so can put a state that dispersion binds, as it does a large adsorbed molecule, far too high.", "search": "Paths were searched with the potential PET-MAD (PET-MAD-S 1.6, learned from r²SCAN without spin), with D3(BJ) added. From 60 choices of reacting atoms it relaxed 251 poses with the bonds half made, tried to climb from 36 of them to saddles, and drove the bonds from 20 other starts, and found 41 paths, repeats included. The choices were of these sorts: Si goes to a terminal F of the same Al atom; Si goes to a bridging F of the same Al atom; Si goes to a bridging F that isn't bonded to that Al atom. 7 of the lowest paths were then tried in DFT. The record gives one that runs downhill from the gas if there is one, and otherwise the lowest, preferring those without side reactions. Each saddle has a negative curvature in DFT, and was followed down on both sides. A lower path, or another reaction altogether, may exist. Any barrier between the gas and the path's start wasn't searched for in DFT. Where a path's products lie above its saddle, it was ranked mostly by their energy in the potential. The potential also searched for deeper bound states, from about 30 starts in which the ligand had already passed. By the potential, none was deep enough for its rise to the products to exceed the path's largest.", "zero_point_terms": "They are harmonic, from the vibrations of 12 atoms at and around the reacting bonds, with all the others held.", "warnings": "The optimiser's points go through the program's interface for dynamics, which can warn of a trajectory's energy whenever the search jumps to an unrelated structure. A real change of electronic state at a given structure shows against its single point, and is then listed as a doubt."}, "known_errors": ["This sort missed our check against the temperatures at which chlorosilanes begin to exchange Cl for F on fluoride powders, which tests only an order. Over 14 cases, the path's highest point over the free reagent in r²SCAN+rVV10 put 16 of 22 like pairs (73%) in the measured order, where the mark was 75% and chance gives 50%. No other reagent or sort of surface was tested. Si(CH₃)₄, which doesn't react, lay above SiCl₄ on 5 of the 5 fluorides that have both values, where the mark was 5 of 6. No single step's measured barrier was found.", "A search with twice the effort and another seed led DFT to a highest saddle or a product over 0.1 eV lower in 8 of 28 repeated cases (by up to 1.19 eV), and to another sort of outcome in 3. On bare oxides alone, it found a lower one in 4 of 7. A finer k-mesh changed 14 cases' energies by 0.003 eV on average (0.4% of their mean size), and by at most 0.01.", "Molecules and crystals passed our check of the changes between like cases, against measured or tabulated enthalpies, which include the vibrations that these energies lack. r²SCAN+rVV10's mean errors, with their shares of the enthalpies' mean size, were 0.17 eV (5%) for 19 sublimations of halides, 0.10 eV (9%) for 13 gaseous dimers and adducts, 0.31 eV (33%) for 9 gas reactions that each exchange two to four F for Cl (half of it from InF₃ alone) and 0.33 eV (35%) for 4 reactions that form gaseous acetylacetonates. In the first two groups its values mostly lie above the enthalpies. On r²SCAN+rVV10's structures the four shares were 4, 8, 50 and 52% in HSE06-D3(BJ); 11, 10, 39 and 46% in rev-vdW-DF2; 43, 42, 41 and 53% in RPBE; 4, 5, 35 and 24% in ωB97M-V.", "Energies are electronic ones, extrapolated to no smearing, with no zero-point, thermal or entropy terms and no spin–orbit coupling. They hold for this slab and coverage, and the slab's size wasn't varied for this case."], "doubts": ["Some of these results are doubtful; see the notes after them."], "reacting_bonds": {"site_and_mechanism": "Si goes to a bridging F of the same Al atom", "bonds_to_form": ["Br199–Al193", "Si197–F196"], "bonds_to_break": ["Si197–Br199"], "bonds_free_to_break_or_stay": ["F196–Al193"]}, "outcome": "One saddle was found on the path.", "values": [{"quantity": "barrier", "definition": "The energy of the saddle less that of the adsorbed complex. The path itself starts 0.74 eV above the latter, and no barrier between those two was calculated.", "eV": {"r²SCAN+rVV10": 1.44, "HSE06-D3(BJ)": 1.41, "rev-vdW-DF2": 1.26, "RPBE": 1.01, "ωB97M-V": 1.41}, "agreement": "The slab's 4 methods with dispersion span 0.18 eV, or 12% of r²SCAN+rVV10's value.", "zero_point_term_to_add_eV": {"r²SCAN+rVV10": -0.02}}, {"quantity": "saddle's energy from the gas", "definition": "The energy of the saddle less that of the reactants apart. It's negative where the saddle lies below the gas's level.", "eV": {"r²SCAN+rVV10": 0.72, "HSE06-D3(BJ)": 0.65, "rev-vdW-DF2": 0.69, "RPBE": 1.34, "ωB97M-V": 0.69}, "agreement": "The slab's 4 methods with dispersion agree on the sign, and span 0.07 eV, or 10% of r²SCAN+rVV10's value. RPBE, without dispersion, has the same sign as r²SCAN+rVV10.", "zero_point_term_to_add_eV": {"r²SCAN+rVV10": -0.01}}, {"quantity": "reverse barrier", "definition": "The energy of the saddle less that of the path's end.", "eV": {"r²SCAN+rVV10": 1.17, "HSE06-D3(BJ)": 1.12, "rev-vdW-DF2": 1.01, "RPBE": 0.84, "ωB97M-V": 1.19}, "agreement": "The slab's 4 methods with dispersion span 0.18 eV, or 15% of r²SCAN+rVV10's value.", "zero_point_term_to_add_eV": {"r²SCAN+rVV10": -0.01}}, {"quantity": "largest rise", "definition": "Each method's own largest rise from one state to a later one, between the reactants and the products, among the states that it calculated. In r²SCAN+rVV10 it's from the adsorbed complex to the saddle.", "eV": {"r²SCAN+rVV10": 1.44, "HSE06-D3(BJ)": 1.41, "rev-vdW-DF2": 1.26, "RPBE": 1.34, "ωB97M-V": 1.41}, "agreement": "The slab's 4 methods with dispersion span 0.18 eV, or 12% of r²SCAN+rVV10's value.", "zero_point_term_to_add_eV": {"r²SCAN+rVV10": -0.02}}, {"quantity": "adsorption energy", "definition": "The energy of the adsorbed complex less that of the reactants apart. It's negative where the gas binds, before it reacts. Only places near the reacting sites were searched.", "eV": {"r²SCAN+rVV10": -0.72, "HSE06-D3(BJ)": -0.76, "rev-vdW-DF2": -0.57, "RPBE": 0.33, "ωB97M-V": -0.72}, "agreement": "The slab's 4 methods with dispersion agree on the sign, and span 0.19 eV, or 26% of r²SCAN+rVV10's value. RPBE, without dispersion, has the opposite sign to r²SCAN+rVV10.", "zero_point_term_to_add_eV": {"r²SCAN+rVV10": 0.01}}, {"quantity": "reaction energy", "definition": "The energy of the products apart less that of the reactants apart. It's negative where the step releases energy. The surface after was relaxed from this path's end, and may not be in its lowest form.", "eV": {"r²SCAN+rVV10": 0.23, "HSE06-D3(BJ)": 0.17, "rev-vdW-DF2": 0.13, "RPBE": -0.13, "ωB97M-V": 0.17}, "agreement": "The slab's 4 methods with dispersion agree on the sign, and span 0.10 eV, or 43% of r²SCAN+rVV10's value. RPBE, without dispersion, has the opposite sign to r²SCAN+rVV10.", "zero_point_term_to_add_eV": {"r²SCAN+rVV10": -0.01}}, {"quantity": "reaction energy before anything leaves", "definition": "The energy of the path's end less that of the reactants apart.", "eV": {"r²SCAN+rVV10": -0.45, "HSE06-D3(BJ)": -0.47, "rev-vdW-DF2": -0.33, "RPBE": 0.5, "ωB97M-V": -0.49}, "agreement": "The slab's 4 methods with dispersion agree on the sign, and span 0.16 eV, or 36% of r²SCAN+rVV10's value. RPBE, without dispersion, has the opposite sign to r²SCAN+rVV10.", "zero_point_term_to_add_eV": {"r²SCAN+rVV10": 0.01}}, {"quantity": "desorption energy of what leaves", "definition": "The energy of the products apart less that of the path's end. It includes the surface's relaxation afterwards, and no barrier to it was searched for.", "eV": {"r²SCAN+rVV10": 0.69, "HSE06-D3(BJ)": 0.64, "rev-vdW-DF2": 0.45, "RPBE": -0.63, "ωB97M-V": 0.67}, "agreement": "The slab's 4 methods with dispersion agree on the sign, and span 0.24 eV, or 35% of r²SCAN+rVV10's value. RPBE, without dispersion, has the opposite sign to r²SCAN+rVV10.", "zero_point_term_to_add_eV": {"r²SCAN+rVV10": -0.01}}, {"quantity": "reaction energy once the surface has settled", "definition": "The same equation's energy, with the surface after in the lowest form that a separate search found for the ligand on that atom. It was relaxed by DFT, at a cutoff of 570 eV throughout, and no path to it was calculated. This record's doubts don't cover that form.", "eV": {"r²SCAN+rVV10": -0.19, "rev-vdW-DF2": -0.12, "RPBE": -0.12, "HSE06-D3(BJ)": -0.17, "ωB97M-V": -0.22}, "agreement": "The slab's 4 methods with dispersion agree on the sign, and span 0.10 eV, or 53% of r²SCAN+rVV10's value. RPBE, without dispersion, has the same sign as r²SCAN+rVV10."}], "rate_constants": {"about": "log₁₀ of rates in s⁻¹ over one saddle at one site, by harmonic transition-state theory. Each takes its method's energies, and r²SCAN+rVV10's quantum vibrations of the atoms that the zero-point terms cover, with those under 50 cm⁻¹ raised to that. The spread is that of the methods with dispersion. It isn't the whole error, since tunnelling, other paths, anharmonic motion and the other atoms' entropy are left out. None is given where a barrier is too low for the theory, or from a molecule that the method binds by under 3kT. They haven't been checked against measurements, and aren't rates of growth or etching.", "tables": [{"of": "From the gas over the saddle. It's for a free site and an ideal gas at 1 Torr, and holds while adsorbed molecules mostly desorb again. None is given where they would mostly fill the site.", "rates": [{"celsius": 150, "log10_per_second": {"r²SCAN+rVV10": -8.3, "HSE06-D3(BJ)": -7.5, "rev-vdW-DF2": -8.0, "RPBE": -15.7, "ωB97M-V": -8.0}, "spread_in_decades": 0.8}, {"celsius": 250, "log10_per_second": {"r²SCAN+rVV10": -6.5, "HSE06-D3(BJ)": -5.9, "rev-vdW-DF2": -6.2, "RPBE": -12.5, "ωB97M-V": -6.3}, "spread_in_decades": 0.6}, {"celsius": 350, "log10_per_second": {"r²SCAN+rVV10": -5.3, "HSE06-D3(BJ)": -4.7, "rev-vdW-DF2": -5.0, "RPBE": -10.3, "ωB97M-V": -5.1}, "spread_in_decades": 0.6}]}, {"of": "From the adsorbed complex over the saddle. The molecule can desorb instead, so this doesn't rank gases by how readily they react.", "rates": [{"celsius": 150, "log10_per_second": {"r²SCAN+rVV10": -4.2, "HSE06-D3(BJ)": -3.9, "rev-vdW-DF2": -2.0, "RPBE": null, "ωB97M-V": -3.8}, "spread_in_decades": 2.2}, {"celsius": 250, "log10_per_second": {"r²SCAN+rVV10": -0.9, "HSE06-D3(BJ)": -0.7, "rev-vdW-DF2": 0.8, "RPBE": null, "ωB97M-V": -0.6}, "spread_in_decades": 1.7}, {"celsius": 350, "log10_per_second": {"r²SCAN+rVV10": 1.3, "HSE06-D3(BJ)": 1.5, "rev-vdW-DF2": 2.8, "RPBE": null, "ωB97M-V": 1.5}, "spread_in_decades": 1.5}]}, {"of": "Backwards from the path's end over the saddle. The molecule can desorb instead, so this doesn't rank gases by how readily they react.", "rates": [{"celsius": 150, "log10_per_second": {"r²SCAN+rVV10": -1.9, "HSE06-D3(BJ)": -1.3, "rev-vdW-DF2": 0.0, "RPBE": null, "ωB97M-V": -2.1}, "spread_in_decades": 2.1}, {"celsius": 250, "log10_per_second": {"r²SCAN+rVV10": 0.7, "HSE06-D3(BJ)": 1.3, "rev-vdW-DF2": 2.3, "RPBE": null, "ωB97M-V": 0.6}, "spread_in_decades": 1.7}, {"celsius": 350, "log10_per_second": {"r²SCAN+rVV10": 2.5, "HSE06-D3(BJ)": 3.0, "rev-vdW-DF2": 3.8, "RPBE": null, "ωB97M-V": 2.4}, "spread_in_decades": 1.4}]}]}, "states": {"about": "All of these are r²SCAN+rVV10's, unless a key names another method. An atom's number is its place in the cell, and a bonded neighbour is any atom within about 1.3 times the sum of the covalent radii, which at a saddle can be a mere contact. Energies count from the surface before the step, with any arriving gas far away. An imaginary wavenumber is from DFT's curvature along a direction that the optimiser's model gave, so its size is a lower limit. A slab's gap and edges are those of the whole thin slab at its k-points, surface states and underside included, so they aren't the material's own. Where a molecule has no bound empty level, its LUMO is a state of its box. The dipole is the whole cell's, and is positive where its positive end is on top.", "in_order": [{"state": "the surface before the step", "is": "a minimum", "lengths_Å": {"F196–Al193": 1.84}, "bonded_neighbours_Å": {"Al193": "F195 1.63, F181 1.83, F196 1.84, F194 1.84, F183 1.85", "F196": "Al34 1.83, Al193 1.84"}, "bader_charges_e": {"Al193": 2.64, "F196": -0.88}, "gap_eV": {"r²SCAN+rVV10": 6.67, "HSE06-D3(BJ)": 8.11}, "band_edges_from_the_vacuum_eV": {"r²SCAN+rVV10": {"highest_filled": -9.94, "lowest_empty": -3.27}, "HSE06-D3(BJ)": {"highest_filled": -11.13, "lowest_empty": -3.02}}, "dipole_e_Å": 0.18}, {"state": "the arriving gas", "is": "a molecule of SiBr₄", "lengths_Å": {"Si197–Br199": 2.19}, "bonded_neighbours_Å": {"Si197": "Br200 2.19, Br199 2.19, Br198 2.19, Br201 2.19", "Br199": "Si197 2.19"}, "bader_charges_e": {"Si197": 2.72, "Br199": -0.68}, "homo_lumo_gap_eV": {"r²SCAN+rVV10": 5.37, "HSE06-D3(BJ)": 6.11}}, {"state": "the adsorbed complex", "is": "a minimum off the path, the lowest that was found with the gas whole, which may lie at another site", "energy_eV": -0.72, "lengths_Å": {"Si197–Br199": 2.25, "Br199–Al44": 2.81, "Br199–F182": 2.85}, "bonded_neighbours_Å": {"Al44": "F172 1.75, F171 1.77, F97 1.77, F173 1.77, F175 1.80, Br199 2.81", "F182": "Al46 1.67", "Si197": "Br200 2.17, Br201 2.18, Br198 2.19, Br199 2.25", "Br199": "Si197 2.25, Al44 2.81"}, "bader_charges_e": {"Al44": 2.65, "F182": -0.87, "Si197": 2.71, "Br199": -0.66, "sum over the atoms from the gas": 0.09}, "gap_eV": {"r²SCAN+rVV10": 5.08, "HSE06-D3(BJ)": 5.86}, "dipole_e_Å": 0.76, "other_bonds_since_the_reactants": "Al44–Br199 formed"}, {"state": "the path's start", "is": "a minimum", "energy_eV": 0.02, "lengths_Å": {"Br199–Al193": 3.19, "Si197–F196": 3.65, "Si197–Br199": 2.22, "F196–Al193": 1.63}, "other_bonds_since_the_reactants": "Al34–F196 and F183–Al193 parted"}, {"state": "the saddle", "is": "a saddle", "energy_eV": 0.72, "lengths_Å": {"Br199–Al193": 2.4, "Si197–F196": 1.81, "Si197–Br199": 2.63, "F196–Al193": 1.83}, "angles_deg": {"Si197–Br199–Al193": 79, "F196–Al193–Br199": 79, "Br199–Si197–F196": 74, "Al193–F196–Si197": 123}, "imaginary_wavenumber_per_cm": 28, "bonded_neighbours_Å": {"Al193": "F195 1.63, F194 1.77, F196 1.83, F181 1.87, Br199 2.40", "F196": "Si197 1.81, Al193 1.83", "Si197": "F196 1.81, Br201 2.20, Br198 2.22, Br200 2.24, Br199 2.63", "Br199": "Al193 2.40, Si197 2.63"}, "bader_charges_e": {"Al193": 2.6, "F196": -0.92, "Si197": 2.73, "Br199": -0.66}, "gap_eV": {"r²SCAN+rVV10": 4.07, "HSE06-D3(BJ)": 4.84}, "dipole_e_Å": 0.1, "other_bonds_since_the_reactants": "Al34–F196 and F183–Al193 parted"}, {"state": "the path's end", "is": "a minimum", "energy_eV": -0.45, "lengths_Å": {"Br199–Al193": 2.22, "Si197–F196": 1.57, "Si197–Br199": 4.1, "F196–Al193": 3.52}, "bonded_neighbours_Å": {"Al193": "F195 1.65, F194 1.75, F181 1.80, Br199 2.22", "F196": "Si197 1.57", "Si197": "F196 1.57, Br198 2.16, Br201 2.17, Br200 2.25", "Br199": "Al193 2.22"}, "bader_charges_e": {"Al193": 2.57, "F196": -0.86, "Si197": 2.93, "Br199": -0.78}, "gap_eV": {"r²SCAN+rVV10": 5.07, "HSE06-D3(BJ)": 5.88}, "dipole_e_Å": 0.73, "other_bonds_since_the_reactants": "Al34–Br200 formed, and Al34–F196 and F183–Al193 parted"}, {"state": "the surface after the step", "is": "a minimum", "lengths_Å": {"Br199–Al193": 2.21}, "bonded_neighbours_Å": {"Al193": "F195 1.64, F194 1.75, F181 1.80, Br199 2.21", "Br199": "Al193 2.21"}, "bader_charges_e": {"Al193": 2.56, "Br199": -0.78}, "gap_eV": {"r²SCAN+rVV10": 4.99, "HSE06-D3(BJ)": 5.83}, "band_edges_from_the_vacuum_eV": {"r²SCAN+rVV10": {"highest_filled": -8.32, "lowest_empty": -3.32}, "HSE06-D3(BJ)": {"highest_filled": -8.9, "lowest_empty": -3.07}}, "dipole_e_Å": 0.11, "other_bonds_since_the_reactants": "F183–Al193 parted"}, {"state": "the leaving gas", "is": "a molecule of SiBr₃F", "lengths_Å": {"Si197–F196": 1.58}, "bonded_neighbours_Å": {"F196": "Si197 1.58", "Si197": "F196 1.58, Br198 2.18, Br201 2.18, Br200 2.18"}, "bader_charges_e": {"F196": -0.86, "Si197": 2.94}, "homo_lumo_gap_eV": {"r²SCAN+rVV10": 5.86, "HSE06-D3(BJ)": 6.57}}]}, "structures": {"about": "Positions in Å of the reacting groups and the atoms that hold them, with the vacuum along +z. The minima and saddles are r²SCAN+rVV10's. The slab is periodic in its plane, so two bonded atoms may be printed a cell apart.", "the path's start": "Al34 3.97 3.91 14.54; F181 3.47 0.62 16.52; Al193 2.20 -0.09 17.61; F194 0.94 0.13 16.42; F195 2.66 -1.67 17.68; F196 2.17 0.96 18.85; Si197 -1.36 0.81 19.79; Br198 -3.52 0.54 20.00; Br199 -0.51 -1.07 18.98; Br200 -0.92 2.46 18.41; Br201 -0.45 1.24 21.73", "the saddle": "Al34 3.99 3.90 14.54; F181 3.41 0.76 16.46; Al193 1.99 0.73 17.68; F194 1.01 0.08 16.36; F195 2.69 -0.36 18.68; F196 2.39 2.52 17.78; Si197 1.67 3.62 19.03; Br198 -0.09 4.81 19.65; Br199 0.06 1.55 18.85; Br200 2.94 5.26 18.17; Br201 2.75 2.86 20.79", "the path's end": "Al34 3.98 3.91 14.70; F181 3.47 0.50 16.55; Al193 2.28 -0.48 17.48; F194 0.96 0.01 16.44; F195 2.81 -2.02 17.24; F196 1.71 2.96 18.00; Si197 2.70 4.05 18.54; Br198 2.00 6.07 18.23; Br199 2.03 0.15 19.59; Br200 4.61 3.71 17.40; Br201 3.17 3.71 20.63"}, "notes_on_the_results": {"doubts": ["The path's start lies 0.74 eV above the adsorbed complex. No path up to it was converged, so a higher saddle may lie there.", "DFT also converged a saddle 0.49 eV lower, on a proposed path that it didn't follow. That may belong to only a part of the step or lead to a poorer product, or the barrier may be that much lower.", "In the adsorbed complex, from which the barrier counts, the gas is bonded to Al44 and not to the reacting site. It binds there by 0.72 eV in r²SCAN+rVV10, so much of that value may be its release, and not the reaction's own barrier.", "This path leaves the surface 0.42 eV above its lowest form, so its reaction energy, and any rise to its products, overstate what the exchange has to cost."]}, "run_times": ["search for a molecule's low forms with the learned potential OrbMol-v2, 2 runs (5 atoms): 10 to 11 s each on 8 vCPUs (AMD EPYC, Intel Xeon).", "search for the step's paths with the learned potential PET-MAD and D3(BJ) (201 atoms): 8,817 s on 16 vCPUs (Intel Xeon).", "r²SCAN+rVV10 relaxation, with the learned potential PET-MAD choosing the steps, 9 runs (196 to 201 atoms): 71 to 525 s each on 16 vCPUs (AMD EPYC, Intel Xeon).", "r²SCAN+rVV10 single point, with a search for lower electronic states, 12 runs (196 to 201 atoms): 96 to 394 s each on 16 vCPUs (AMD EPYC, Intel Xeon).", "r²SCAN+rVV10 relaxation of a molecule in the DFT code, with the learned potential PET-MAD choosing the steps, 3 runs (5 atoms): 20 to 40 s each on 8 vCPUs (AMD EPYC, Intel Xeon).", "r²SCAN+rVV10 single point of a molecule in the DFT code, with a search for lower electronic states, 5 runs (5 atoms): 25 to 82 s each on 8 vCPUs (AMD EPYC, Intel Xeon).", "r²SCAN+rVV10 search for saddles and their ends in the DFT code, with the learned potential PET-MAD choosing the steps (201 atoms): 4,965 s on 16 vCPUs (Intel Xeon).", "rev-vdW-DF2 single point of a molecule in the DFT code, with a search for lower electronic states, 4 runs (5 atoms): 18 to 42 s each on 8 vCPUs (AMD EPYC, Intel Xeon).", "RPBE single point of a molecule in the DFT code, with a search for lower electronic states, 4 runs (5 atoms): 9 to 19 s each on 8 vCPUs (AMD EPYC, Intel Xeon).", "HSE06-D3(BJ) single point of a molecule in the DFT code, with a search for lower electronic states, 2 runs (5 atoms): 27 to 72 s each on 8 vCPUs (Intel Xeon).", "ωB97M-V single point of a molecule in the DFT code, with a search for lower electronic states, 2 runs (5 atoms): 99 to 296 s each on 8 vCPUs (Intel Xeon).", "rev-vdW-DF2 single point, with a search for lower electronic states, 3 runs (196 atoms): 75 to 110 s each on 16 vCPUs (AMD EPYC, Intel Xeon).", "RPBE single point, with a search for lower electronic states, 3 runs (196 atoms): 58 to 93 s each on 16 vCPUs (AMD EPYC, Intel Xeon).", "HSE06-D3(BJ) single point, with a search for lower electronic states, 3 runs (196 atoms): 17 to 19 s each on one H200.", "ωB97M-V single point, with a search for lower electronic states (196 atoms): 44 s on one H100.", "rev-vdW-DF2 single points on 4 structures in the DFT code, with a search for lower electronic states (201 atoms): 522 s on 16 vCPUs (Intel Xeon).", "RPBE single points on 4 structures in the DFT code, with a search for lower electronic states (201 atoms): 414 s on 16 vCPUs (Intel Xeon).", "HSE06-D3(BJ) single points on 4 structures in the DFT code, with a search for lower electronic states (201 atoms): 3,512 s on 16 vCPUs (Intel Xeon).", "ωB97M-V single points on 4 structures in the DFT code, with a search for lower electronic states (201 atoms): 8,860 s on 16 vCPUs (AMD EPYC).", "r²SCAN+rVV10 force constants by finite differences in the DFT code, 5 runs (196 to 201 atoms): 923 to 3,034 s each on 16 vCPUs (AMD EPYC, Intel Xeon).", "r²SCAN+rVV10 force constants by finite differences in the DFT code, 2 runs (5 atoms): 95 to 205 s each on 8 vCPUs (AMD EPYC, Intel Xeon).", "search for bound states with the learned potential PET-MAD and D3(BJ) (201 atoms): 704 s on 16 vCPUs (AMD EPYC).", "ωB97M-V single point, with a search for lower electronic states, 2 runs (196 atoms): 45 to 52 s each on one H200.", "search for low forms with the learned potential PET-MAD and D3(BJ) (196 atoms): 2,177 s on 16 vCPUs (AMD EPYC).", "r²SCAN+rVV10 relaxation of a molecule in the DFT code, with the learned potential OrbMol-v2 choosing the steps, 2 runs (5 atoms): 16 to 17 s each on 16 vCPUs (AMD EPYC).", "HSE06-D3(BJ) single point of a molecule in the DFT code, with a search for lower electronic states, 2 runs (5 atoms): 11 s each on one H200.", "ωB97M-V single point of a molecule in the DFT code, with a search for lower electronic states (5 atoms): 17 s on one H100.", "ωB97M-V single point of a molecule in the DFT code, with a search for lower electronic states (5 atoms): 17 s on one H200."]}